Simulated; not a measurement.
{"formula": "NaTlRuF6", "space_group": "P312", "property": "Bader charges", "method": {"name": "r²SCAN, with Bader's analysis of the density", "program": "our DFT code", "known_error": "In our tests on over 100 crystals, our DFT code's and VASP's mean charges of an element differed by 0.01 e in the median, and by about 0.3 e at most, in perchlorates, where our DFT code's match a calculation with all the electrons."}, "notes": ["A Bader charge is not an oxidation state: in a salt it's usually smaller, and in an alloy it also counts how the atoms share the space.", "Our own script averages the atoms' charges, and gives any maximum of the density on a bond between two like atoms of a non-metal or metalloid to those atoms.", "The values leave out spin–orbit coupling.", "The remaining notes are on the crystal's structure and ground state.", "The magnetic orders were compared without spin–orbit coupling, which is strong on Ru, and can change which is lowest.", "r²SCAN can choose the wrong magnetic order, or give one to a crystal that really has none."], "caution": "The crystal's structure or ground state is in some doubt; see the notes after the results.", "structure": {"cell": {"a": 5.679, "c": 5.793}, "sites": [["Na", "1a", 0, 0, 0], ["Tl", "1d", "1/3", "2/3", 0.5], ["Ru", "1e", "2/3", "1/3", 0], ["F", "6l", 0.3818, 0.0603, 0.81]], "relaxed_in": "r²SCAN", "starting_structure": "a calculated one from the Alexandria database"}, "values": {"mean_charges_e": {"Na": 0.91, "Tl": 0.94, "Ru": 2.2, "F": -0.67}, "mean_basin_volumes_Å3": {"Na": 8.4, "Tl": 32.2, "Ru": 10.6, "F": 16.8}}, "ground_state": {"method": "r²SCAN", "program": "our DFT code", "energy_above_hull_meV_per_atom": 28, "magnetic_order": "ferromagnetic", "kind_of_order_is_decided_in_this_method": false}, "notes_on_the_results": {"notes": ["The basins leave out 6% of the cell, where the density is under 0.001 electrons per bohr³.", "The remaining notes are on the crystal's structure and ground state.", "The magnetic order is undecided, since the lowest states are too close to rank with confidence.", "A distortion to a lower symmetry strains the crystal by up to 0.6% and shifts atoms by up to 0.04 Å, which is averaged out in the structure that is given.", "Without a U, the gap in r²SCAN of a compound with moments on an open d shell can be several times too narrow."]}, "run_times": {"this_property": ["Our DFT code, r²SCAN single point with Bader charges (9 atoms, 240 k-points, spin-polarised): 24 s on 16 vCPUs (Intel Xeon)."]}}